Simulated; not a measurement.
{"formula": "MgTi2O5", "space_group": "Cmcm", "property": "the elastic constants, and the bulk, shear and Young's moduli", "method": {"name": "small strains, starting from the crystal as relaxed in PBE", "program": "our DFT code", "run_in": "PBE", "as_run": ["Our DFT code strained the relaxed crystal, in PBE."], "in_general": "The cell is strained slightly along each independent direction, its atoms are relaxed, and the elastic constants are read from the stresses, in the ground state's own method and magnetic order. The moduli are Hill's means for a dense polycrystal at 0 K. They say how a perfect crystal gives at first, and nothing of when it yields or breaks. Our DFT code, VASP or ABINIT gives the forces and stresses, and our own scripts fit the constants to them. Outside our DFT code they also relax the atoms, and they correct VASP's stress for its cutoff.", "caveats": ["Real samples have Mg and Ti partly exchanged. This is the fully ordered structure."]}, "notes": ["Our DFT code strained the relaxed crystal, in PBE."], "values": {"bulk_modulus_in_GPa": 161, "shear_modulus_in_GPa": 71, "Young's_modulus_in_GPa": 187}, "structure": {"cell": {"a": 3.75, "b": 9.813, "c": 10.122}, "sites": [["Mg", "4c", 0, 0.1959, 0.25], ["Ti", "8f", 0, 0.1322, 0.5674], ["O", "4c", 0, 0.7843, 0.25], ["O", "8f", 0, 0.0462, 0.1127], ["O", "8f", 0, 0.314, 0.0623]], "relaxed_in": "PBE", "starting_structure": "a calculated one from the Materials Project"}, "notes_on_the_results": {"notes": ["Elastic constants in GPa (atoms relaxed under strains of about 1%, x along a and y in the plane of a and b): C₁₁ = 298, C₁₂ = 144, C₁₃ = 103, C₂₂ = 266, C₂₃ = 84.8, C₃₃ = 240, C₄₄ = 72.3, C₅₅ = 82.8, C₆₆ = 51.6.", "A polycrystal, by Hill's mean: bulk modulus 161 GPa, shear modulus 71.4 GPa, Young's modulus 187 GPa, Poisson's ratio 0.31."]}, "run_times": {"this_calculation": ["Our DFT code, PBE relaxation in a fixed cell for the elastic constants, 6 runs (16 atoms, 96 k-points): from 14 s to 28 s (both of those: 6 steps) on 16 vCPUs, summing to 1.9 min.", "Our DFT code, PBE relaxation in a fixed cell for the elastic constants (16 atoms, 96 k-points, 2 steps): 7 s on 4 vCPUs (AMD EPYC).", "Together these used 31 vCPU-minutes."]}}